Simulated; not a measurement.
{"property": "core-level binding energies and their shifts (XPS)", "surface": "amorphous Al₂O₃ with 7.2 OH per nm²", "species": "CH2 (methylene), after a reaction on the surface. It has become CH3 (with H from the slab, bonded to the surface's O). Within the slab 1 O–H bond opened.", "structure_from": "r²SCAN+rVV10 in our DFT code relaxed it, after a search with a learned potential. That search was for the whole adsorbate and met this product on the way, so other products may lie lower, and the barrier to it wasn't calculated. In that functional it lies at -3.85 eV from the clean slab and the free adsorbate.", "series": ["Core levels of the products of the adsorption of CHx on amorphous Al₂O₃ with 7.2 OH per nm², changing the number of H", "Core levels of the products of the adsorption of CH2 on hydroxylated amorphous oxides, changing the oxide"], "slab": "The slab was cut from a glass that the learned potential PET-MAD-S 1.6 quenched from the melt, and that r²SCAN+rVV10 relaxed to zero stress. Its lower part is held, and carries three split water molecules. That potential placed the water, and annealed the slab, and r²SCAN+rVV10 then chose among several forms. Here its cell has 36 Al, 61 O, 16 H and C in all, on 1.11 nm², which makes 0.90 of the added species per nm². This is one patch of 1.1 nm² of one glass, whose sites differ from each other and from other patches'. The clean face is metastable, as a rearranged form of a slab of 111 atoms lies about 1.0 eV lower in r²SCAN+rVV10.", "definition": "A binding energy is the energy that takes one electron out of that atom's core shell, with the other electrons relaxed and the nuclei held, as in the main line of an X-ray photoelectron spectrum (XPS). It counts from the clean face's vacuum level, with the substrate's own lines held where they are on the clean face, as spectra are aligned in practice. A measured spectrum counts from the sample's Fermi level, and so lies several eV lower, so it's the distances between the lines here, the substrate's included, that compare with one. A shift is this line less the other, so that a positive one is a higher binding energy. Its initial-state part is the change in the depth of the shell's Kohn–Sham level without a hole, and its final-state part is the rest, which is negative where the hole is better screened. Satellites, multiplets and vibrations are left out.", "method": "Plane-wave PAW DFT in VASP 6.6.1, in r²SCAN, HSE06 and PBEsol, all on that one structure, with a cutoff of 450 eV, real-space projectors, Gaussian smearing of 0.05 eV, the Γ point, and the Coulomb kernel cut off across the vacuum. The PAW files are Al_GW, O, H and C. Each energy is the difference of two self-consistent total energies, with and without the hole (ΔSCF). The hole is spherical and has no spin, and the rest of the core is frozen. The runs have no spin. The electron leaves the slab. Our own classical correction turns the thin slab, with a hole in every cell, into a thick solid with one hole. It treats the hole as a charge in a layered dielectric (after Komsa and Pasquarello, Phys. Rev. Lett. 110, 095505, 2013), whose permittivity is the slab's own answer to a field in r²SCAN. With a hole the bands' fillings are held, with few or no empty bands, so VASP's warnings of too few bands and of their order are expected. The energy is minimised until a step gains under 3 meV, or for at most 16 steps (twice, if those still gain over 30), in PBEsol from the ground state's orbitals, and then in each other functional from the last one's. That aims at the state which grows out of the ground state, though where the hole pulls an empty level down, electrons can drift into it. Charges are Bader's, from critic2, and count the hole's own. They're only a rough guide to a shift, since a hole makes its atom's basin swell, and the border between two atoms of one element moves easily. So a species' gain of Bader electrons overstates what the hole draws from the slab, most of all where its atom is bonded to the surface. A bond here is a distance within about 0.4 Å of the sum of two covalent radii.", "scale": "The calculation gives only differences, so each functional is made to match one measured line of each element, which no shift depends on: C 1s at 290.84 eV in CH4 gas (as given by Wang and Chong, 2025); O 1s at 539.9 eV in H2O gas (as given by Ozaki et al., 2016); Al 2p3/2 at 72.7 eV from the Fermi level in aluminium (as given by Preobrajenski et al., 2021), with HSE06 made to match r²SCAN on AlCl3 gas instead. ", "known_errors": "Our lab check was on OH, water and small molecules on oxides, half of them on TiO₂. r²SCAN missed 14 measured shifts between two lines of one element in one sample by 0.30 eV on average, or 11% of their mean size (HSE06 by 0.31 eV and PBEsol by 0.29 eV), and by 1.1 at most, and had the right sign in 14 of the 14 of 0.2 eV or more. It missed 4 distances between lines of unlike elements by 0.34 eV on average, or 0.16% (HSE06 by 0.26 eV and PBEsol by 0.53 eV), and by 0.5 at most. That met our own marks. The scale of Al is set in a metallic crystal, and carries over to other materials less well. On such scales r²SCAN's binding energies of gases were off from measurements by -0.1 to +0.1 eV for Sn, -1.2 to -0.3 eV for Ti, -1.1 to -0.3 eV for Cr, +0.3 to +0.4 eV for Fe and +0.2 to +0.9 eV for Co (at most 0.3%), and no other element was tested. A distance between such a line and another element's has that error too, and shifts between like compounds should be surer. On the molecules by which we chose the PAW files, r²SCAN's shifts differed on average from those of all-electron PySCF, whose whole core relaxes, by 0.05 eV for C (1%; 10 molecules; 0.03 eV in the final-state part alone), 0.03 eV for O (2%; 8 molecules; 0.05 eV in the final-state part alone) and 0.15 eV for Al (6%; 6 molecules; 0.09 eV in the final-state part alone). In tests on a few insulators and semiconductors, a line moved by 0.03 eV on average and 0.16 at most with the holes twice as far apart, at the same coverage (21 holes, in PBEsol); by 0.03 eV on average and 0.10 at most with a thicker slab (9 holes, in PBEsol); by 0.01 eV on average and 0.08 at most with a finer k-mesh (15 holes, in PBEsol); by 0.03 eV on average and 0.13 at most with a cutoff of 600 eV and exact projectors (9 holes, in r²SCAN). Between our thin slabs of one compound, the distance of the substrate's own lines from each other varies by up to about 0.4 eV (0.7 in SrTiO₃). No shift of a surface species from a free molecule was checked against measurements, and such a one also has the error of the face's vacuum level. The lines are for this coverage, and include the field of the species in the other cells. In three PBEsol tests outside metals, a quarter of the coverage moved a line by 0.14 to 0.37 eV, or 14 to 27% of the species' change to the vacuum level. A line also depends on its structure: bonds 0.02 Å shorter moved one molecule's Hf 4f by 0.22 eV.", "substrate": {"about": "Its own lines are of a hole on one atom near the clean slab's middle, which is only 5 Å under its outermost atoms, moved by their initial-state shifts to the mean of that element's atoms there.", "binding_energy_eV": {"Al 2p3/2": {"r²SCAN": 79.2, "HSE06": 79.16, "PBEsol": 78.93}, "O 1s": {"r²SCAN": 536.03, "HSE06": 535.99, "PBEsol": 536.04}}, "standard_deviation_of_those_atoms'_levels_in_r²SCAN_eV": {"Al": 0.38, "O": 0.44}, "electronic_permittivity_in_the_slab's_middle_in_r²SCAN": 2.8, "change_of_the_vacuum_level_from_the_clean_face's_in_r²SCAN_eV": -0.01}, "lines": [{"line": "C 1s", "atom": "C1", "which_is": "C in CH3, bonded to 3 H, and to O of the surface", "atoms_like_it_with_itself": 1, "bond_lengths_ang": {"H": [1.09, 1.09, 1.09], "surface O": [1.43]}, "height_over_the_clean_face's_outermost_heavy_atom_ang": 0.1, "binding_energy_eV": {"r²SCAN": 291.71, "HSE06": 291.75, "PBEsol": 291.58}, "shifts": [{"from": "free CH4's C bonded to 4 H", "eV": {"r²SCAN": 0.87, "HSE06": 0.91, "PBEsol": 0.74}, "initial-state_part_in_r²SCAN_eV": 2.1, "final-state_part_in_r²SCAN_eV": -1.23}], "in_r²SCAN": {"bader_charge_without_and_with_the_hole_e": [0.47, -0.58], "species'_gain_of_bader_electrons_with_the_hole": 0.6, "correction_for_the_hole's_images_already_included_eV": 2.97}}, {"line": "O 1s", "atom": "O2", "which_is": "surface O bonded to 2 Al, and to C of the species", "atoms_like_it_with_itself": 1, "bond_lengths_ang": {"Al": [1.82, 1.89], "species C": [1.43]}, "height_over_the_clean_face's_outermost_heavy_atom_ang": -0.9, "binding_energy_eV": {"r²SCAN": 537.64, "HSE06": 537.63, "PBEsol": 537.69}, "shifts": [{"from": "the substrate's own line", "eV": {"r²SCAN": 1.61, "HSE06": 1.64, "PBEsol": 1.64}, "initial-state_part_in_r²SCAN_eV": 1.05, "final-state_part_in_r²SCAN_eV": 0.56}], "in_r²SCAN": {"bader_charge_without_and_with_the_hole_e": [-1.44, -0.82], "correction_for_the_hole's_images_already_included_eV": 2.86}}], "agreement_of_the_functionals": {"shifts_whose_sign_they_agree_on": 2, "shifts_whose_sign_they_disagree_on": 0, "their_mean_span": "0.10 eV, or 8% of the shifts' mean size"}, "clean_face's_top_atoms'_binding_energies_in_r²SCAN_eV": ["O bonded to H and 2 Al, 1.3 Å deep: 537.32", "O bonded to H and 2 Al, 2.4 Å deep: 537.54", "O bonded to H and Al, 0.0 Å deep: 536.31", "O bonded to H and Al, 0.5 Å deep: 537.19", "O bonded to H and 3 Al, 2.9 Å deep: 537.35", "O bonded to 3 Al, 2.8 Å deep: 535.97", "O bonded to 3 Al, 2.8 Å deep: 536.76", "O bonded to 2 Al, 2.5 Å deep: 535.84"], "structure": {"about": "In Å, with z along the outward normal. The atoms with lines are numbered, and the rest of the species and the slab's nearest atoms follow.", "cell_ang": [[10.363, 0.0, 0.0], [-0.074, 10.699, 0.0], [0.0, 0.0, 23.0]], "atoms": ["C1 0.00 0.00 0.00", "O2 0.90 -0.33 -1.06", "H -0.64 -0.86 0.22", "H -0.63 0.84 -0.31", "H 0.57 0.27 0.89", "Al 1.41 -1.93 -1.76", "Al 2.46 0.62 -1.56", "O 2.70 -0.97 -2.50", "O 3.38 0.57 -0.11", "O -1.63 0.03 -2.92", "O -0.01 -2.60 -2.63", "O -0.66 2.83 -2.50", "O 1.95 2.25 -2.07", "O 1.85 -3.16 -0.62", "H 2.34 -2.91 0.16", "H -2.75 -2.52 -1.54", "Al -0.69 1.45 -3.64", "Al -1.36 -1.65 -3.37", "O 0.93 1.24 -4.24", "H 3.93 1.30 0.16"]}, "run_times": ["the ground state of a slab in VASP, in PBEsol and then r²SCAN and then HSE06, with its answer to a field (114 atoms): 593 s on 16 vCPUs (Intel Xeon).", "a core hole of a slab in VASP, in PBEsol and then r²SCAN and then HSE06, 2 runs (114 atoms): 449 to 496 s each on 16 vCPUs (AMD EPYC)."]}